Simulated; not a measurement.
{"formula": "Y2Pt4AgGa3", "space_group": "P-4m2", "property": "electric field gradients and quadrupole couplings", "method": {"name": "r²SCAN", "program": "dft", "known_error": "These runs use's own PAW data, which differ from the ground state's."}, "notes": ["The gradients are for atoms at rest. Vzz is the tensor's principal value of largest size. A coupling is the size of eQVzz/h, for the isotope's tabulated quadrupole moment Q (Stone, IAEA, INDC(NDS)-0833, 2021). A site's number counts its element's sites in the structure's order.", "Spin–orbit coupling is left out, which can move the gradients at and beside Pt. In our tests it moved some heavy elements' by next to nothing, and Bi's in Bi₂Se₃ by over half."], "caution": "Some of these results are doubtful; see the notes after them.", "structure": {"cell": {"a": 4.022, "c": 11.495}, "sites": [["Y", "2g", 0, 0.5, 0.2505], ["Pt", "1a", 0, 0, 0], ["Pt", "1b", 0.5, 0.5, 0], ["Pt", "2g", 0, 0.5, 0.6589], ["Ag", "1c", 0.5, 0.5, 0.5], ["Ga", "1d", 0, 0, 0.5], ["Ga", "2g", 0, 0.5, 0.8706]], "relaxed_in": "r²SCAN", "starting_structure": "a calculated one from the Alexandria database"}, "values": {"sites": {"Y": {"Vzz_1e21_V_per_m2": 5.83, "asymmetry": 0.08}, "Pt1": {"Vzz_1e21_V_per_m2": 7.45, "asymmetry": 0.0, "Vzz_axis": "along c"}, "Pt2": {"Vzz_1e21_V_per_m2": 7.71, "asymmetry": 0.0, "Vzz_axis": "along c"}, "Pt3": {"Vzz_1e21_V_per_m2": -18.4, "asymmetry": 0.12, "Vzz_axis": "along c (towards a neighbouring Ga)"}, "Ag": {"Vzz_1e21_V_per_m2": -4.85, "asymmetry": 0.0}, "Ga1": {"Vzz_1e21_V_per_m2": -4.4, "asymmetry": 0.0, "isotope": "69Ga", "quadrupole_coupling_size_MHz": 18.2, "highest_NQR_line_MHz": 9.09}, "Ga2": {"Vzz_1e21_V_per_m2": -6.09, "asymmetry": 0.01, "isotope": "69Ga", "quadrupole_coupling_size_MHz": 25.2, "highest_NQR_line_MHz": 12.6}}}, "ground_state": {"method": "r²SCAN", "program": "dft", "energy_above_hull_meV_per_atom": 73, "magnetic_order": "none"}, "notes_on_the_results": {"notes": ["By Löwdin's projections in the DFT code, Pt1's d orbitals hold 8.98 electrons, and dxy + dx²−y² − (dxz + dyz)/2 − dz² is −0.05, with z along the axis of Vzz; Pt2's d orbitals hold 8.98 electrons, and dxy + dx²−y² − (dxz + dyz)/2 − dz² is −0.05, with z along the axis of Vzz; Pt3's d orbitals hold 9.08 electrons, and dxy + dx²−y² − (dxz + dyz)/2 − dz² is +0.06, with z along the axis of Vzz. These counts move charge from anions to cations, so they compare only between sites with like neighbours, and to about 0.03 electron. A positive imbalance makes Vzz more positive, but uneven p orbitals, which aren't counted, often outweigh it.", "The gradient at Pt1, Pt2 and Pt3 is what is left of large parts that cancel.", "At Y, Ag, Ga1 and Ga2, a coarser mesh of k-points may change the gradient by up to a quarter, or by 0.04 × 10²¹ V/m² where it is small.", "We haven't compared a gradient at Pt1, Pt2 and Pt3 with measurement, so the known error doesn't cover it."]}, "run_times": {"this_property": ["r²SCAN single point with electric field gradients (10 atoms, 2,000 k-points): 2.3 min on 4 vCPUs (Intel Xeon).", "r²SCAN single point with electric field gradients on a coarser k-mesh as a check (10 atoms, 968 k-points): 82 s on 4 vCPUs (Intel Xeon).", "r²SCAN single point (10 atoms, 432 k-points): 31 s on 4 vCPUs (AMD EPYC).", "Together these used 17 vCPU-minutes."]}}